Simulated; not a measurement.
{"formula": "CaIrIn3Ga", "space_group": "Pmma", "property": "orbital make-up of the electronic states", "method": {"name": "r²SCAN, with Löwdin's projections of the states", "program": "our DFT code", "known_error": "In our tests on 61 crystals, our DFT code and VASP agreed within 0.05 eV on a centre and 1 point on a share nine times in ten, but another choice of orbitals often changes a share by 10 to 60% of itself, and typically moves a centre by 0.1 eV, or by 0.3 for an early metal's d and 0.7 for a metal's p."}, "notes": ["Our DFT code projects the states on free atoms' orbitals, made orthogonal by Löwdin's method, and our own script averages over energy, so counts and shares are approximate.", "A shell's centre is the mean energy of the middle 80% of its filled states, over all its element's atoms, and its marks are the means around their 10% and 90% points. Its count includes its share of the bonds, so a formally empty shell has one too.", "Energies are from the Fermi level, and states are counted down to −12 eV, or −17 for In 5s, In 5p, Ga 4s and Ga 4p. A shell may have gaps between its marks, so its centre is a mean and needn't be a level. Weight in a distant band can pull a mark far out, and the centre too.", "Densities of states are of both spins, and are converged to about 5%, except beside narrow peaks and in dips. Those at the Fermi level are averaged over about 0.1 eV, so beside a steep edge they take in its tail.", "The rest of the states lies in shells that aren't named, such as most elements' outer s, or in no orbital, as between the atoms. Most metals' empty p shells aren't projected on, so their neighbours' counts and shares take in part of that weight.", "The empty d shell of Ca is projected on for the shares, and not for the counts.", "The d shell of Ca is wide enough to take in part of the neighbours' states, so its weight at the Fermi level can be too high.", "These states are calculated without spin–orbit coupling, which would split In 5p and Ir 5d."], "values": {"filled_shells": {"Ir 5d": {"electrons_per_atom": 8.2, "centre_eV": -2.88, "lower_mark_eV": -4.8, "upper_mark_eV": -1.3}, "In 5s": {"electrons_per_atom": 1.1, "centre_eV": -5.95, "lower_mark_eV": -9.0, "upper_mark_eV": -2.4}, "In 5p": {"electrons_per_atom": 2.2, "centre_eV": -3.31, "lower_mark_eV": -7.7, "upper_mark_eV": -0.7}, "Ga 4s": {"electrons_per_atom": 1.2, "centre_eV": -6.16, "lower_mark_eV": -9.5, "upper_mark_eV": -2.1}, "Ga 4p": {"electrons_per_atom": 2.2, "centre_eV": -3.23, "lower_mark_eV": -7.8, "upper_mark_eV": -0.6}}, "states_at_the_fermi_level_per_eV_per_atom": 0.19, "mean_states_per_eV_per_atom_in_ranges_from_the_fermi_level": {"−1.5 to 0 eV": 0.46, "−0.3 to 0 eV": 0.23, "0 to 0.3 eV": 0.17, "0 to 1.5 eV": 0.34}, "shares_at_the_fermi_level_percent": {"In 5p": 39, "Ga 4p": 17, "Ir 5d": 16, "Ca 3d": 14, "In 5s": 7, "Ga 4s": 2, "the rest": 5}, "states_at_the_fermi_level_per_eV_per_atom_of_its_element": {"Ca 3d": 0.17, "Ir 5d": 0.18, "In 5s": 0.027, "In 5p": 0.15, "Ga 4s": 0.022, "Ga 4p": 0.2}}, "structure": {"cell": {"a": 8.758, "b": 4.131, "c": 7.343}, "sites": [["Ca", "2e", 0.25, 0, 0.3814], ["Ir", "2e", 0.25, 0, 0.8135], ["In", "2a", 0, 0, 0], ["In", "4j", 0.0649, 0.5, 0.6833], ["Ga", "2f", 0.25, 0.5, 0.0477]], "relaxed_in": "r²SCAN", "starting_structure": "a calculated one from the Open Quantum Materials Database"}, "ground_state": {"method": "r²SCAN", "program": "our DFT code", "energy_above_hull_meV_per_atom": 49, "magnetic_order": "none"}, "notes_on_the_results": {"notes": ["Within 1.5 eV of the Fermi level the density of states, per eV and atom and averaged over about 0.1 eV, is highest (0.68) at −1.20 eV. Within 1.5 eV of the Fermi level it is lowest (0.16) at +0.25 eV."]}, "run_times": {"this_property": ["Our DFT code, r²SCAN single point with density of states, 2 runs (12 atoms, 180 k-points, 1,152-point k-mesh for the density of states): 41 to 42 s each on 16 vCPUs (AMD EPYC).", "Of these, the runs added for the analysis of the shells (methods run: r²SCAN) used 11 vCPU-minutes.", "Of these, the runs added for the analysis of the Fermi level (methods run: r²SCAN) used 11 vCPU-minutes.", "A calculation may also rest on runs that weren't added for it."]}}